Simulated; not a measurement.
{"formula": "PdPtSb4", "space_group": "P2_1/c", "property": "relaxed structure and formation energy", "method": {"name": "r²SCAN", "program": "dft", "known_error": "On compounds other than oxides and halides in our tests, it missed measured formation enthalpies by 0.06 eV per atom and volumes by 1.6% on average. Its competing phases and elements may have used any of our builds. Put on one zero, their energies agreed within 0.13 meV per atom in nine of ten, but about one magnetic run in fifty ended in another state."}, "notes": ["A learned potential took the relaxation's first steps, and DFT finished it. No distortion of lower symmetry was looked for, except any that an order of spins or orbitals brings, so the crystal may be unstable against one.", "The values with spin–orbit coupling rest on a further run, with no atom moved. All the others leave it out.", "The hull is built from a list of measured and predicted phases of these elements, in the same method. Most of those were relaxed by a learned potential and then loosely by DFT, which in a few left the potential's cell as it was.", "In our tests the cohesive energies of 22 transition metals missed by 0.4 eV per atom on average, and a compound carries its elements' errors in proportion.", "The states at the Fermi level are averaged over about 0.1 eV.", "A label such as Sb1 counts that element's sites, in the structure's order.", "The formation energy is relative to fcc Pd (ferromagnetic in r²SCAN, unlike the real metal; the moments lower that metal by about 10 meV per Pd atom), fcc Pt and rhombohedral Sb.", "Our list of phases has no other structure of this formula, so none was compared."], "structure": {"cell": {"a": 6.514, "b": 6.516, "c": 6.513, "beta": 90.2}, "sites": [["Pd", "2a", 0, 0, 0], ["Pt", "2d", 0.5, 0, 0.5], ["Sb", "4e", 0.1256, 0.1264, 0.3759], ["Sb", "4e", 0.3751, 0.6245, 0.3742]], "relaxed_in": "r²SCAN", "before_relaxation": {"source": "a calculated one from the Alexandria database", "space_group": "P2_1/c", "cell": {"a": 6.557, "b": 6.557, "c": 6.556, "beta": 90.14}, "sites": [["Pd", "2a", 0, 0, 0], ["Pt", "2d", 0.5, 0, 0.5], ["Sb", "4e", 0.1264, 0.1272, 0.3747], ["Sb", "4e", 0.3741, 0.6252, 0.3735]]}}, "values": {"formation_energy_eV_per_atom": -0.435, "energy_above_hull_meV_per_atom": 3, "cohesive_energy_eV_per_atom": 3.76, "band_gap_eV": 0.0, "states_at_fermi_level_per_eV_per_atom": 0.2, "unenhanced_sommerfeld_coefficient_mJ_per_K2_per_mol_of_atoms": 0.46, "density_g_per_cm3": 9.47, "volume_Å3_per_atom": 23.04, "magnetic_order": "none", "formation_energy_with_spin_orbit_eV_per_atom": -0.427, "band_gap_with_spin_orbit_eV": 0.0, "states_at_fermi_level_with_spin_orbit_per_eV_per_atom": 0.18, "dimensions_of_bonding": 3, "is_polar": false, "nearest_neighbours_Å": {"Pd–Sb": 2.69, "Pt–Sb": 2.7}, "neighbours": {"Pd": "6 Sb (2 at 2.69, 2 at 2.70 and 2 at 2.71 Å) [octahedron, angles 85 to 95°]", "Pt": "6 Sb at 2.70 Å [octahedron, angles 85 to 95°]", "Sb1": "2 Pd at 2.69 and 2.71 Å, 1 Pt at 2.70 Å and 1 Sb at 2.83 Å", "Sb2": "2 Pt at 2.70 Å, 1 Pd at 2.70 Å and 1 Sb at 2.82 Å"}, "lowest_mixture_of_other_formulas": [{"formula": "PtSb2", "space_group": "Pa-3", "share_of_atoms": 0.5, "formation_energy_eV_per_atom": -0.53, "structure_is_from": "the Materials Project"}, {"formula": "PdSb2", "space_group": "Pa-3", "share_of_atoms": 0.5, "formation_energy_eV_per_atom": -0.344, "structure_is_from": "the Materials Project"}], "energy_above_that_mixture_meV_per_atom": 3}, "notes_on_the_results": {"notes": ["The relaxed crystal is itself among the listed phases, one from Alexandria.", "No lower state came from starting with parallel spins.", "It has no gap, as the valence and conduction bands overlap, by at least 0.58 eV.", "With spin–orbit coupling it has no gap, as the valence and conduction bands overlap by at least 0.52 eV. Without it there is none, as they overlap by at least 0.58 eV. The two overlaps come from different k-points, so a change in them needn't all be the coupling's."]}, "run_times": {"relaxation_and_ground_state": ["The learned potential PET-MAD, first guess at the structure, which DFT may not use (12 atoms): 11 s on 4 vCPUs (AMD EPYC).", "r²SCAN single point, 2 runs (12 atoms): 19 s (128 k-points, light settings) and 43 s (36 k-points, spin-polarised) on 4 vCPUs.", "r²SCAN single point, 3 runs (12 atoms): from 12 s (128 k-points, spin-polarised, light settings) to 19 s (320 k-points) on 16 vCPUs (AMD EPYC), summing to 44 s.", "r²SCAN relaxation (12 atoms, 128 k-points, 6 steps): 18 s on 16 vCPUs (AMD EPYC).", "r²SCAN single point with band energies, 3 runs (12 atoms, 168 k-points): from 15 s (bands at 49 k-points) to 27 s (bands at 236 k-points) on 16 vCPUs (AMD EPYC), summing to 57 s.", "r²SCAN single point with density of states (12 atoms, 90 k-points, 720-point k-mesh for the density of states): 14 s on 16 vCPUs (AMD EPYC).", "r²SCAN+SOC single point with density of states (12 atoms, 90 k-points, 720-point k-mesh for the density of states): 54 s on 16 vCPUs (AMD EPYC).", "r²SCAN+SOC single point with band energies (12 atoms, 90 k-points, bands at 14 k-points): 28 s on 16 vCPUs (AMD EPYC).", "Together these used 62 vCPU-minutes."]}}